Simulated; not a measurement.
{"formula": "CoAsS", "space_group": "Pmn2_1", "property": "spin–orbit splittings at the band edges", "method": {"name": "r²SCAN with spin–orbit coupling", "program": "dft", "known_error": "In our tests on 11 semiconductors with no atom heavier than tellurium, r²SCAN's split-off energies were typically 5% under the measured ones (in Carrier and Wei, arXiv:cond-mat/0403409), while its gaps are usually too narrow, and its spin splittings have had only one test against measurement (Sakano et al., arXiv:1205.3005)."}, "notes": ["The bands, and so the gap, were made self-consistent with spin–orbit coupling, with no atom moved.", "Coordinates of k are in the reciprocal axes of the conventional cell."], "caution": "The crystal's structure or ground state is in some doubt; see the notes after the results.", "values": {"r²SCAN_gap_without_the_coupling_eV": 0.09, "r²SCAN_gap_with_the_coupling_eV": 0.06, "valence_top_at": "near k = (0, 0.37, 0)", "conduction_bottom_at": "zone-boundary point k = (0.5, 0, 0.5)", "valence_spin_splitting_meV": 14, "conduction_spin_splitting_meV": 0, "conduction_spin_splitting_coefficient_α_eV_Å": "under 0.05"}, "measured": ["Measured on CoAsS (cobaltite, Pca21): band gap 0.6 eV (298 K).", "Measured on CoAsS (cobaltite, Pca21): band gap 0.5 eV."], "structure": {"cell": {"a": 3.467, "b": 4.585, "c": 5.546}, "sites": [["Co", "2a", 0, 0.2388, 0], ["As", "2a", 0, 0.4585, 0.3758], ["S", "2a", 0, 0.0512, 0.6258]], "relaxed_in": "r²SCAN", "starting_structure": "a measured one from the Crystallography Open Database"}, "ground_state": {"method": "r²SCAN", "program": "dft", "energy_above_hull_meV_per_atom": 0, "magnetic_order": "none"}, "notes_on_the_results": {"notes": ["Without the coupling, neither edge is a threefold level that lies clear of the other bands, so no split-off energy is given.", "Spins at the valence edge: the band's two branches lie 14 meV apart. The edge lies 0.171 Å⁻¹ from the zone-boundary point k = (0, 0.5, 0), where time reversal makes them meet, and 159 meV higher than the band there. That is more than the splitting, so the edge has been moved by something else, and no Rashba coefficient describes it. Close to that point the band's branches part by 2αk, with α of 0.15 eV Å along [1 0 0], 0.11 along [0 1 0], and next to nothing at right angles to both, which doesn't count as the edge's.", "Spins at the conduction edge: the band's two branches lie within 1 meV of each other. Near the zone-boundary point k = (0.5, 0, 0.5) they have no splitting that is linear in k, or one with a coefficient under 0.05 eV Å.", "The remaining notes are on the crystal's structure and ground state.", "The crystal's relaxation began in space group P2_1 with 6 atoms in the primitive cell, and ended within 0.03 Å of the higher symmetry of space group Pmn2_1.", "In r²SCAN, a gap as narrow as this crystal's is often half the real one, or less."]}, "run_times": {"this_property": ["r²SCAN+SOC single point with band energies (6 atoms, 160 k-points, with a search for the band edges): 46 s on 16 vCPUs (AMD EPYC)."]}}